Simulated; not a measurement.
{"formula": "ZnMnTe2", "space_group": "R3m", "property": "lattice thermal conductivity", "of": {"temperature_K": 300}, "method": {"name": "the phonons' Boltzmann equation with three-phonon, four-phonon and isotope scattering but none by spins, and wave-like tunnelling between branches, on forces from r²SCAN+rVV10", "program": "The DFT code, phono3py 4.13 and FourPhonon 1.3, with our own scripts for the force constants", "known_error": "In our test of r²SCAN near 300 K on 44 crystals that are bonded in three dimensions, it lay typically 13% above single crystals' measured values and 50% above polycrystals', and one in ten was off by a factor of 2. None of those was a metal or a magnet, or held hydrogen."}, "notes": ["The crystal is taken as perfectly ordered, and any mixing of its elements on one kind of site, as in a solid solution, would usually lower the conductivity, and greatly if their masses differ widely.", "The conductivity is a mean over directions, for the perfect lattice as it is at 0 K, whether or not that survives to this temperature.", "The force constants were fitted to the forces in 108 randomly displaced supercells, with Born charges found by perturbation theory with PBEsol+U, on the crystal as relaxed in that, with a U of 3.9 eV on Mn.", "The strongest bonds set the cubic forces' share, which says little of a loosely held atom.", "The carriers' medians are weighted by the heat that each mode carries, and that of the free path needn't be the product of the other two. These medians follow whichever modes still carry the heat, so more scattering can raise them.", "Branches are counted from the lowest at each wavevector.", "The phonons' mesh has 3,249 wavevectors, and a listed mode's share of the heat is that of all its equivalent wavevectors together. The modes nearest Γ also stand for the longer waves that the mesh misses, so their shares, and those of the lowest frequencies, depend on the mesh. The four-phonon rates are sampled at random, so the lifetime and share of a mode that is scattered mostly that way can be far off.", "Tunnelling between branches is in the conductivity, and is left out of the shares of the heat and of the medians.", "The grains' walls are taken to scatter every phonon. The values by axis within one grain include tunnelling.", "An element's sites are numbered in the order in which the structure lists them.", "The heat capacity and the diffusivity too are the vibrations' alone.", "Wavevectors q are in the reciprocal axes of the conventional cell.", "The values leave out spin–orbit coupling.", "The remaining notes are on the crystal's structure and ground state.", "A non-collinear magnetic order, of which none was calculated, may be lower.", "Without a U, the gap in r²SCAN+rVV10 of a compound with moments on an open d shell can be several times too narrow.", "With spin–orbit coupling a gap in r²SCAN+rVV10 is usually too narrow, so it needn't be nearer the real one than the gap without.", "r²SCAN+rVV10 can choose the wrong magnetic order, or give one to a crystal that really has none."], "caution": "The crystal's structure or ground state is in some doubt; see the notes after the results.", "values": {"conductivity_W_per_m_K": 9.1, "conductivity_by_axis_W_per_m_K": {"a": 9.1, "b": 9.1, "c": 8.9}, "isotopically_pure_conductivity_W_per_m_K": 9.2, "conductivity_in_100_nm_grains_W_per_m_K": 3.9, "conductivity_by_axis_within_one_100_nm_grain_W_per_m_K": {"a": 4.1, "b": 4.1, "c": 3.5}, "frequency_below_which_heat_is_carried_in_100_nm_grains_cm-1": {"50%": 44, "90%": 89}, "percent_of_heat_by_the_lowest_three_branches_in_100_nm_grains": 61, "lattice_thermal_diffusivity_mm2_per_s": 6.7, "isochoric_heat_capacity_MJ_per_m3_K": 1.35, "heat_carriers": {"median_free_path_nm": 190, "median_speed_km_per_s": 1.8, "median_lifetime_ps": 110, "percent_of_heat_capacity_that_carries_half_the_heat": 1.0}, "frequency_below_which_heat_is_carried_cm-1": {"50%": 29, "90%": 66}, "percent_of_heat_by_frequency_cm-1": {"0 to 10": 7, "10 to 20": 18, "20 to 30": 28, "30 to 40": 17, "40 to 50": 9, "50 to 60": 7, "60 to 70": 6, "70 to 80": 2, "80 to 90": 1, "over 90": 4}, "percent_of_heat_by_branch": {"1": 27, "2": 31, "3": 21, "4": 8, "5": 11, "6": 2, "7 to 12": 0}, "modes_that_carry_the_most_heat": [{"branch": 3, "at": "q = (1/19, 0, 0)", "equivalent_wavevectors": 6, "frequency_cm-1": 17, "speed_km_per_s": 3.7, "lifetime_ps": 200, "percent_of_heat": 3.4}, {"branch": 3, "at": "q = (1/19, 0, 1/3)", "equivalent_wavevectors": 6, "frequency_cm-1": 25, "speed_km_per_s": 3.5, "lifetime_ps": 210, "percent_of_heat": 3.1}, {"branch": 1, "at": "q = (1/19, 0, 0)", "equivalent_wavevectors": 6, "frequency_cm-1": 8, "speed_km_per_s": 1.8, "lifetime_ps": 660, "percent_of_heat": 2.7}, {"branch": 3, "at": "q = (0, 0, 1/3)", "equivalent_wavevectors": 2, "frequency_cm-1": 21, "speed_km_per_s": 4.0, "lifetime_ps": 290, "percent_of_heat": 2.4}, {"branch": 2, "at": "q = (1/19, 0, 0)", "equivalent_wavevectors": 6, "frequency_cm-1": 9, "speed_km_per_s": 1.9, "lifetime_ps": 550, "percent_of_heat": 2.3}, {"branch": 3, "at": "q = (0, 1/19, 1/3)", "equivalent_wavevectors": 6, "frequency_cm-1": 26, "speed_km_per_s": 3.6, "lifetime_ps": 140, "percent_of_heat": 2.2}, {"branch": 3, "at": "q = (1/19, 1/19, 1/3)", "equivalent_wavevectors": 12, "frequency_cm-1": 34, "speed_km_per_s": 3.4, "lifetime_ps": 92, "percent_of_heat": 2.0}, {"branch": 2, "at": "q = (1/19, 0, 1/3)", "equivalent_wavevectors": 6, "frequency_cm-1": 13, "speed_km_per_s": 1.9, "lifetime_ps": 360, "percent_of_heat": 1.5}], "heat_capacity_weighted_anharmonic_linewidth_percent_of_frequency": 1.2, "cubic_forces_at_classical_thermal_displacements_percent_of_harmonic": 23, "four_phonon_percent_of_heat_carrying_phonons_scattering": 28, "tunnelling_percent_of_conductivity": 1}, "structure": {"cell": {"a": 4.35, "c": 21.595}, "sites": [["Zn", "3a", 0, 0, 0], ["Mn", "3a", 0, 0, 0.499], ["Te", "3a", 0, 0, 0.3731], ["Te", "3a", 0, 0, 0.8777]], "relaxed_in": "r²SCAN+rVV10", "starting_structure": "a calculated one from the Alexandria database"}, "ground_state": {"method": "r²SCAN+rVV10", "program": "dft", "energy_above_hull_meV_per_atom": 26, "magnetic_order": "antiferromagnetic"}, "notes_on_the_results": {"notes": ["The forces are those of the antiferromagnetic state that was calculated, at 0 K. Its spins then have less symmetry than the crystal, so the fit averages the force constants over their domains, and misses the harmonic forces by 1.7%. Heat that the spins carry is left out, and so is their scattering of phonons. That scattering would lower the lattice's part, above all where the spins are disordered. In our test at 300 K, MnF₂, MnO and MnTe, and NiO and Fe₂O₃ with a U, came out at 0.7 to 1.4 times their measured conductivities, but Cr₂O₃ at 3.4 times.", "The conductivity would be 47% higher without four-phonon scattering, and unchanged in the relaxation-time approximation.", "Our own correction for the longest sound waves, which phono3py's mesh samples poorly, gives 10% of the conductivity.", "By the fitted force constants, the lowest optical mode at Γ is 38 cm⁻¹, moving the atoms mostly perpendicular to c, with 65% of its kinetic energy on Te (35% on Te2 and 30% on Te1), 19% on Zn and 16% on Mn; and the lowest mode of the waves that double the cell, at q = (0, 0, 3/2), is 27 cm⁻¹, moving the atoms mostly perpendicular to c, with 66% of its kinetic energy on Te (39% on Te1 and 27% on Te2), 23% on Zn and 11% on Mn. Under 40 cm⁻¹ the fit can be off by tens of cm⁻¹, and can hide a weak instability. A mode can be low because its atoms are heavy, so these shares needn't show which atom is held most loosely.", "A separate calculation of its harmonic spectrum, by frozen waves, found no imaginary mode at its own wavevectors.", "The remaining notes are on the crystal's structure and ground state.", "In its magnetic order, a distortion strains the crystal by up to 0.4%, which is averaged out in the structure that is given."]}, "run_times": {"this_property": ["Drawing of randomly displaced supercells: 1 s on 4 vCPUs (AMD EPYC).", "r²SCAN+rVV10 single point, 112 runs (spin-polarised): from 12 s (24 atoms, 8 k-points) to 55 s (40 atoms, 12 k-points) on 16 vCPUs, summing to 58 min.", "PBEsol+U single point, 2 runs (8 atoms, spin-polarised): 12 s (48 k-points) and 21 s (160 k-points) on 4 vCPUs (AMD EPYC).", "PBEsol+U relaxation (8 atoms, 48 k-points, spin-polarised, 4 steps): 18 s on 4 vCPUs (AMD EPYC).", "PBEsol+U single point with band energies (8 atoms, 160 k-points, bands at 88 k-points, spin-polarised): 21 s on 16 vCPUs (Intel Xeon).", "PBEsol+U single point with band energies (8 atoms, 160 k-points, bands at 5 k-points, spin-polarised): 25 s on 4 vCPUs (AMD EPYC).", "PBEsol+U DFPT permittivity and Born charges with their ground state (8 atoms, 96 k-points, 432-point k-mesh for the density and further k-points of its own for the field's response, spin-polarised): 98 s on 32 vCPUs (Intel Xeon).", "phono3py and FourPhonon, phonon Boltzmann transport with three-phonon scattering and randomly sampled four-phonon processes, after a fit of force constants to given forces (4 atoms, 3,249 three-phonon q-points): 2.4 min on 16 vCPUs (AMD EPYC).", "Together these used 17 vCPU-hours."]}}